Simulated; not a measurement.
{"formula": "MgTe2O5", "space_group": "Pbcn", "property": "the electronic and static permittivities, Born charges and optical vibrations at Γ", "method": {"name": "the dielectric response, starting from the crystal as relaxed in PBEsol", "program": "our DFT code", "run_in": "PBEsol", "as_run": ["Our DFT code calculated the response to a field and the vibrations at Γ by perturbation theory in PBEsol, for the relaxed crystal. The k-mesh may be coarse for the vibrations. It wasn't refined further, since a small error in their forces would change the static permittivity by under 4%."], "by_quantity": ["birefringence: PBEsol, of the electrons alone, at long wavelengths; in size", "refractive index: PBEsol, of the electrons alone, at long wavelengths"], "in_general": "Perturbation theory gives the electronic permittivity and, except in most magnets, the Born charges. Where it can't take the ground state's functional, another stands in. Harmonic vibrations give the ions' part. Against measurements, r²SCAN's electronic permittivity was typically 5% off (HSE06's 2%), at worst 31% high or 66% low, and the top frequency 3%. Across 120 crystals, r²SCAN's static permittivity was typically 4% off below 20, and 21% above. Our DFT code gives the electrons' response and force constants. A repeat uses VASP. Our own scripts take slopes where runs give only forces or Berry phases, impose symmetry and sum rules, find the modes, and apply Gonze and Lee's formulas."}, "caution": "Some of these results are doubtful; see the notes after them.", "values": {"electronic_permittivity": 4.71, "static_permittivity": 16.2, "refractive_index": 2.171, "birefringence": 0.189, "lowest_optical_vibration_at_Γ_in_cm⁻¹": 39, "highest_vibration_at_Γ_without_the_longitudinal_shift_in_cm⁻¹": 800, "highest_vibration_at_Γ_with_the_longitudinal_shift_in_cm⁻¹": 800}, "structure": {"cell": {"a": 7.287, "b": 10.667, "c": 5.948}, "sites": [["Mg", "4c", 0, 0.0587, 0.25], ["Te", "8d", 0.1345, 0.3468, 0.0072], ["O", "4c", 0, 0.4438, 0.25], ["O", "8d", 0.1481, 0.0638, 0.5492], ["O", "8d", 0.1916, 0.2069, 0.1899]], "relaxed_in": "PBEsol", "starting_structure": "a measured one from the Crystallography Open Database"}, "notes_on_the_results": {"notes": ["Our DFT code calculated the response to a field and the vibrations at Γ by perturbation theory in PBEsol, for the relaxed crystal. The k-mesh may be coarse for the vibrations. It wasn't refined further, since a small error in their forces would change the static permittivity by under 4%.", "Electronic permittivity ε∞, with the ions held: 4.38 along a, 4.55 along b and 5.21 along c, with a mean of 4.71. Well below the gap and above the vibrations, the mean gives a refractive index of 2.171, and the birefringence is 0.189.", "Born charges in e, as means over directions: Mg +2.36 (principal values +1.97, +2.50 and +2.60), Te +4.14 (principal values +2.47, +3.84 and +6.10), O1 −2.72 (principal values −4.53, −2.50 and −1.13), O2 −1.76 (principal values −2.69, −1.62 and −0.99), O3 −2.19 (principal values −4.16, −1.33 and −1.08).", "Static permittivity, with the ions free and the cell held: 21.8 along a, 10.0 along b and 16.9 along c, with a mean of 16.2. Of the 11.5 that the ions add to the mean, 2.22 comes from the vibration at 59 cm⁻¹ (kinetic energy 86% Te and 12% O), 1.65 from that at 160 cm⁻¹ (57% O and 42% Te) and 1.44 from that at 100 cm⁻¹ (72% Te and 21% O). The polar vibrations' mean frequency, weighted by what each adds and taken over inverse squares, is 112 cm⁻¹.", "Optical vibrations at Γ, without the longitudinal shift, run from 39 to 800 cm⁻¹, and number 93. The lowest one's kinetic energy is 78% Te and 20% O, and the highest one's 92% O. With the field that a long polar wave brings, the polar vibrations reach 784 cm⁻¹ at most, so the highest frequency is still the 800 of one that isn't polar."]}, "run_times": {"this_calculation": ["Our DFT code, PBEsol DFPT Γ-point phonons, permittivity and Born charges with their ground state (32 atoms, 36 k-points, further k-points of its own for the field's response): 2.2 min on 16 vCPUs (Intel Xeon)."]}}